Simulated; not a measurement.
{"material": "amorphous SiO₂/largely crystalline HfO₂ with an oxide layer of 50% Ba and 50% La, at 3.6×10¹⁴ cations/cm²", "family": "thinner and thicker dipole layers between amorphous silica and largely crystalline hafnia", "design": {"dopant": "La", "codopant": "Ba", "share": 50, "cations": 4}, "added_cations_1e14_per_cm2": {"Ba": 1.81, "La": 1.81}, "method": "Learned potentials made this structure. NEP89 quenched the two films, and PET-MAD relaxed them, and then, with every mass set to 25 u, melted the middle of the stack at 5000 K, held it at 3200 K for 4.5 ps, cooled it to 1400 K in 9 ps and then to 100 K, and relaxed it. r²SCAN at 500 eV (PAW, Γ point, dipole correction) then relaxed it for up to 12 steps, towards 0.12 eV/Å. Atoms tagged 0 stayed where the potentials put them, and those tagged 2 moved as one body. The undoped stacks' and crystalline oxides' values were calculated beforehand in the DFT code, with the same PAW files. A threshold shift is the vacuum step of a blank, which is the same stack with a layer of HfO₂, less this stack's. The blank's layer has as many cations as this one. What HSE06 adds to the blank is taken from a blank with eight. No cell was tested for whether bonds still join the silica to the hafnia.", "check_against_measurements": "At this dose the method failed its check. With La, Al and Y, mean shifts from the blank were 0.165 V off, where predicting no shift gives 0.166, though the three came out in the measured order. From the stack with no layer, which wasn't the check's zero, they were 0.05 V off. The measured values were interpolated or scaled from other doses, and the other elements and quantities are unchecked at this one. No measured shift was compared for Ba. Measured with La alone, in other stacks: −55 mV for each 10¹⁴/cm² (Suarez-Segovia et al., IEEE Electron Device Letters), and −0.35 V from a cap of unknown dose (Sato et al., VLSI Symposium 2008).", "limits": "There is no silicon channel, gate metal or fixed charge, and the layer was put at the interface by hand. The potentials have no explicit long-range electrostatics. PET-MAD's energies favour large dipoles more than r²SCAN's do, so it probably exaggerates differences between layers. The slab's free faces can set its gap. The melt's height is fixed by an assumed volume for each oxide, which the added thickness mostly repeats.", "note": "This is one small glass. Its step scatters from glass to glass by 0.6 to 1.2 V, depending on the layer, so only the mean of many is a prediction. A state's shares are as the DFT code divides it among the atoms, and another division would give other shares.", "zero_of_the_shifts": "The blank only adds HfO₂ to HfO₂, which should shift nothing, yet its vacuum step lies 0.21 ± 0.05 V from that of the stack with no layer, for an unknown cause. So the zero of these shifts is unsure by about that much, and those from the blank were mostly more negative than the measured ones.", "threshold_shift_of_all_cells_V": {"mean": -0.642, "standard_error": 0.069, "cells": 128, "mean_from_the_stack_with_no_layer": -0.429}, "r2SCAN": {"vacuum_step_hafnia_less_silica_eV": -1.03, "slab_gap_eV": 4.326, "highest_filled_state_shares": {"O": 0.94, "Si": 0.0, "Hf": 0.04, "La": 0.02, "Ba": 0.01}, "lowest_empty_state_shares": {"O": 0.42, "Si": 0.0, "Hf": 0.56, "La": 0.01, "Ba": 0.01}, "threshold_shift_V": -0.142, "largest_force_left_eV_per_angstrom": 0.434, "dopants": {"Ba": {"effective_coordination_number": 4.96, "oxygen_bond_angstrom": 2.731, "share_of_its_oxygens_on_Si": 0.55, "share_of_its_oxygens_on_Hf": 0.73}, "La": {"effective_coordination_number": 3.92, "oxygen_bond_angstrom": 2.352, "share_of_its_oxygens_on_Si": 0.5, "share_of_its_oxygens_on_Hf": 0.5}}, "Si_O_Si_bridges": 45, "oxygens_on_one_Si": 7, "O_O_bonds": 0}, "structure_from_the_learned_potentials": {"cell_angstrom": [10.5, 10.5, 28.0], "elements": "O Si O Si O O O Si O O Si Si O O Si Si O Si O Si O O O O O O Si O O Si Si O Si O O O O O O O O O Si O Si Si Si Si O O O O O O O O Si Si O O O O Si Si O O Si O O O O Si O O Hf O Hf O O O O O O O Hf Hf O Hf O O O O O O O O O O O Hf O Hf O O O Hf Hf O Hf O Hf O O O O Hf O O O O O Hf Hf Hf O Hf O Hf O O O O O Hf Hf O Hf Hf Hf O Hf O Hf O La O Ba O La O Ba O O", "tags": "100110101110011100010110001110011100100000011001011110001000101100111110121121111111111222122111222222212111222122212121222111112221211222211122111111111", "positions_angstrom": [[6.304, 0.932, 12.299], [8.084, 5.656, 6.63], [2.458, 1.23, 7.826], [0.418, 1.721, 12.021], [4.149, 6.339, 10.028], [4.621, 7.228, 5.535], [2.514, 3.11, 9.871], [8.967, 0.831, 7.214], [3.755, 7.308, 12.66], [5.531, 9.254, 13.116], [2.933, 3.367, 11.411], [7.81, 8.662, 6.832], [7.625, 8.585, 8.465], [8.671, 7.101, 10.804], [3.205, 6.493, 11.362], [6.667, 9.283, 9.552], [8.011, 5.58, 8.258], [2.859, 3.557, 5.797], [8.404, 7.239, 6.303], [9.13, 8.321, 11.83], [5.014, 1.647, 7.273], [9.88, 9.386, 10.914], [9.549, 2.677, 12.047], [6.356, 9.006, 6.2], [0.539, 3.223, 7.995], [4.599, 8.04, 7.998], [5.914, 2.246, 11.384], [8.983, 4.581, 10.36], [4.672, 8.024, 15.132], [5.016, 5.669, 5.949], [3.93, 6.607, 8.425], [5.916, 8.543, 10.783], [1.248, 7.388, 9.267], [2.889, 4.944, 11.847], [9.648, 1.973, 6.266], [4.716, 5.544, 7.527], [0.72, 0.95, 10.61], [10.43, 6.488, 8.982], [6.643, 5.344, 5.865], [5.637, 10.237, 8.788], [2.336, 6.854, 8.182], [2.965, 3.714, 7.409], [6.07, 1.26, 8.42], [7.01, 3.367, 11.84], [4.174, 8.617, 13.691], [10.417, 3.417, 6.476], [4.815, 8.59, 6.469], [9.86, 8.513, 14.741], [9.85, 0.458, 8.509], [7.472, 10.289, 10.533], [6.576, 9.768, 16.979], [1.756, 2.648, 12.301], [1.805, 7.128, 10.79], [3.967, 4.629, 5.202], [7.546, 1.38, 7.773], [0.984, 8.976, 9.074], [6.536, 9.702, 11.906], [3.644, 0.997, 6.684], [3.87, 9.921, 6.254], [9.304, 4.615, 6.245], [4.398, 2.759, 11.769], [1.226, 3.705, 5.494], [8.979, 5.999, 9.569], [8.535, 3.99, 11.8], [8.76, 9.914, 6.427], [3.258, 1.998, 5.438], [0.097, 10.196, 9.729], [3.066, 9.77, 13.76], [5.939, 2.15, 9.768], [8.631, 5.044, 12.976], [0.142, 0.841, 13.346], [2.073, 2.758, 8.361], [1.482, 3.033, 15.364], [3.167, 8.868, 20.976], [8.399, 3.41, 17.264], [8.219, 7.492, 19.055], [1.414, 7.754, 21.262], [1.529, 7.458, 19.169], [1.235, 10.186, 18.459], [3.247, 4.518, 17.178], [0.861, 8.703, 15.381], [8.411, 4.936, 18.766], [4.899, 2.146, 19.149], [1.384, 4.945, 18.851], [3.16, 0.721, 18.614], [3.172, 5.973, 18.707], [4.877, 10.13, 18.759], [10.165, 10.341, 22.364], [8.414, 3.939, 22.79], [4.912, 3.938, 22.798], [3.15, 9.833, 16.907], [8.416, 1.133, 22.739], [1.417, 9.193, 22.788], [3.12, 7.253, 17.158], [8.853, 7.37, 15.357], [10.204, 4.684, 16.996], [10.164, 8.869, 20.975], [8.413, 9.191, 22.79], [4.914, 6.381, 22.741], [3.166, 5.088, 22.366], [10.162, 1.091, 20.78], [3.167, 10.338, 22.367], [1.412, 6.383, 22.733], [8.382, 2.193, 19.092], [1.41, 1.134, 22.737], [10.127, 0.926, 18.736], [10.159, 6.037, 18.666], [10.151, 2.064, 17.147], [6.665, 10.339, 22.367], [3.167, 3.619, 20.976], [8.413, 2.503, 21.264], [10.174, 7.672, 17.478], [6.661, 3.62, 20.977], [3.166, 1.092, 20.784], [4.915, 9.19, 22.794], [1.445, 3.414, 17.32], [6.659, 6.342, 20.785], [3.274, 1.987, 17.09], [6.662, 8.87, 20.974], [1.465, 2.185, 19.091], [10.164, 6.341, 20.78], [8.413, 7.754, 21.264], [6.663, 5.088, 22.368], [1.551, 8.489, 17.35], [4.952, 4.858, 19.024], [8.231, 8.508, 17.18], [6.603, 7.244, 16.999], [4.858, 8.59, 17.202], [1.417, 3.941, 22.79], [3.166, 6.342, 20.783], [4.918, 1.132, 22.743], [8.581, 10.164, 18.431], [8.416, 6.38, 22.734], [4.928, 3.411, 17.588], [6.647, 6.024, 18.655], [10.166, 3.617, 20.975], [4.914, 7.752, 21.265], [1.416, 2.503, 21.263], [10.166, 5.089, 22.363], [6.559, 4.591, 17.014], [6.669, 0.687, 18.568], [9.059, 9.834, 15.338], [4.914, 2.502, 21.267], [6.663, 1.094, 20.783], [8.358, 1.263, 14.19], [10.075, 8.021, 13.154], [0.217, 5.008, 14.393], [6.604, 2.067, 17.142], [1.987, 0.732, 15.009], [4.932, 7.44, 19.017], [6.723, 6.234, 14.507], [7.889, 9.02, 12.633], [8.443, 3.122, 15.252]]}, "structure_after_r2SCAN": {"cell_angstrom": [10.5, 10.5, 28.0], "elements": "O Si O Si O O O Si O O Si Si O O Si Si O Si O Si O O O O O O Si O O Si Si O Si O O O O O O O O O Si O Si Si Si Si O O O O O O O O Si Si O O O O Si Si O O Si O O O O Si O O Hf O Hf O O O O O O O Hf Hf O Hf O O O O O O O O O O O Hf O Hf O O O Hf Hf O Hf O Hf O O O O Hf O O O O O Hf Hf Hf O Hf O Hf O O O O O Hf Hf O Hf Hf Hf O Hf O Hf O La O Ba O La O Ba O O", "tags": "100110101110011100010110001110011100100000011001011110001000101100111110121121111111111222122111222222212111222122212121222111112221211222211122111111111", "positions_angstrom": [[6.206, 0.836, 12.271], [8.084, 5.656, 6.63], [2.458, 1.23, 7.826], [0.464, 1.571, 11.912], [4.153, 6.206, 9.978], [4.621, 7.228, 5.535], [2.546, 3.053, 9.857], [8.967, 0.831, 7.214], [3.92, 7.078, 12.519], [5.504, 9.164, 13.154], [2.927, 3.286, 11.4], [7.81, 8.662, 6.832], [7.625, 8.585, 8.465], [8.51, 7.031, 10.693], [3.2, 6.367, 11.288], [6.648, 9.267, 9.545], [8.011, 5.58, 8.258], [2.859, 3.557, 5.797], [8.404, 7.239, 6.303], [9.039, 8.199, 11.717], [5.014, 1.647, 7.273], [9.817, 9.304, 10.856], [9.565, 2.419, 11.79], [6.356, 9.006, 6.2], [0.539, 3.223, 7.995], [4.599, 8.04, 7.998], [5.916, 2.189, 11.384], [9.03, 4.514, 10.329], [4.754, 7.416, 14.963], [5.016, 5.669, 5.949], [3.93, 6.607, 8.425], [5.84, 8.518, 10.74], [1.248, 7.386, 9.262], [2.81, 4.853, 11.814], [9.648, 1.973, 6.266], [4.716, 5.544, 7.527], [0.846, 0.822, 10.529], [10.43, 6.488, 8.982], [6.643, 5.344, 5.865], [5.637, 10.237, 8.788], [2.336, 6.854, 8.182], [2.965, 3.714, 7.409], [6.07, 1.26, 8.42], [7.057, 3.285, 11.825], [4.273, 8.239, 13.651], [10.417, 3.417, 6.476], [4.815, 8.59, 6.469], [9.835, 7.832, 14.54], [9.85, 0.458, 8.509], [7.444, 10.236, 10.555], [6.501, 8.74, 16.841], [1.73, 2.568, 12.255], [1.836, 7.098, 10.763], [3.967, 4.629, 5.202], [7.546, 1.38, 7.773], [0.984, 8.976, 9.074], [6.454, 9.614, 11.897], [3.644, 0.997, 6.684], [3.87, 9.921, 6.254], [9.304, 4.615, 6.245], [4.415, 2.749, 11.787], [1.226, 3.705, 5.494], [8.982, 5.938, 9.547], [8.644, 3.781, 11.725], [8.76, 9.914, 6.427], [3.258, 1.998, 5.438], [0.072, 10.145, 9.706], [3.016, 9.212, 13.805], [5.928, 2.137, 9.769], [8.892, 4.69, 12.993], [0.175, 0.588, 13.136], [2.073, 2.758, 8.361], [1.357, 2.218, 15.231], [3.016, 7.723, 20.778], [8.244, 2.438, 17.095], [8.117, 6.375, 18.906], [1.264, 6.609, 21.064], [1.392, 6.388, 18.935], [1.017, 9.14, 18.137], [3.113, 3.487, 16.987], [0.81, 7.386, 15.136], [8.253, 3.87, 18.583], [4.754, 1.048, 18.938], [1.264, 3.888, 18.699], [3.004, -0.364, 18.412], [3.055, 4.927, 18.494], [4.756, 9.074, 18.566], [10.014, 9.196, 22.167], [8.263, 2.794, 22.593], [4.762, 2.793, 22.6], [3.011, 8.757, 16.803], [8.266, -0.012, 22.542], [1.266, 8.047, 22.59], [3.024, 6.185, 16.893], [8.568, 6.967, 15.118], [10.078, 3.706, 16.843], [10.013, 7.723, 20.777], [8.262, 8.045, 22.592], [4.763, 5.236, 22.543], [3.015, 3.943, 22.169], [10.011, -0.054, 20.582], [3.016, 9.192, 22.169], [1.261, 5.237, 22.536], [8.23, 1.12, 18.906], [1.26, -0.011, 22.539], [9.977, -0.094, 18.516], [10.02, 4.989, 18.482], [9.965, 1.085, 16.911], [6.514, 9.194, 22.169], [3.016, 2.474, 20.778], [8.262, 1.358, 21.067], [10.023, 6.566, 17.238], [6.51, 2.474, 20.779], [3.016, -0.054, 20.587], [4.764, 8.044, 22.596], [1.284, 2.428, 17.192], [6.508, 5.197, 20.587], [3.069, 0.948, 16.926], [6.511, 7.725, 20.777], [1.287, 1.094, 18.905], [10.013, 5.196, 20.582], [8.262, 6.609, 21.066], [6.512, 3.942, 22.171], [1.432, 7.404, 17.114], [4.787, 3.752, 18.861], [8.098, 7.45, 17.114], [6.491, 6.199, 16.861], [4.754, 7.601, 17.022], [1.266, 2.795, 22.592], [3.015, 5.197, 20.585], [4.767, -0.013, 22.545], [8.466, 9.101, 18.291], [8.265, 5.234, 22.536], [4.767, 2.342, 17.403], [6.466, 4.938, 18.482], [10.015, 2.472, 20.777], [4.764, 6.606, 21.068], [1.265, 1.358, 21.065], [10.015, 3.943, 22.166], [6.357, 3.57, 16.858], [6.545, -0.343, 18.372], [9.622, 9.374, 15.059], [4.763, 1.356, 21.069], [6.512, -0.052, 20.585], [8.453, 0.65, 14.028], [9.968, 7.622, 12.917], [0.527, 4.468, 14.352], [6.496, 1.046, 16.936], [1.629, -0.098, 14.957], [4.774, 6.339, 18.84], [6.76, 5.055, 14.465], [7.861, 8.95, 12.583], [8.188, 2.529, 15.082]]}, "run_times": ["melt and quench of 2 cells with the learned potential PET-MAD, 64 runs (153 atoms): 1,863 to 4,908 s each on 4 vCPUs (AMD EPYC, Intel Xeon).", "r²SCAN relaxation, 128 runs (153 atoms): 119 to 816 s each on 16 vCPUs (AMD EPYC, Intel Xeon).", "HSE06 single point, 4 runs (153 atoms): 329 to 444 s each on 16 vCPUs (AMD EPYC)."]}